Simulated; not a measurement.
{"material": "amorphous Si₇₃Mg₂₇ oxynitride with 73% N", "nominal_atomic_percent": {"Mg": 11.91, "N": 40.8, "O": 15.09, "Si": 32.2}, "how_its_cells_were_made": "The learned potential PET-MAD-S 1.6 cooled 6 melts of about 102 atoms (starting temperature 3600 to 4300 K) at 79 to 94 K/ps, with its pressure corrected to DFT's, to 45% of their starting temperature, and then to 300 K in a few ps. VASP, in r²SCAN+rVV10 without spin, then relaxed each glass's atoms and volume at 0 K. Springs kept the hot anions from pairing. So fast a quench leaves more disorder than a real glass has, and the composition may really crystallise or unmix.", "cell": "Number 1 of 6. One cell's values scatter about the glass's.", "atoms_in_the_cell": {"Mg": 12, "N": 42, "O": 15, "Si": 33}, "structure": {"method": "A learned potential's quench, last relaxed in r²SCAN+rVV10 by our DFT code.", "cubic_cell_side_angstrom": 10.469, "positions_angstrom": {"Mg": [[5.46, 9.9, 7.53], [0.68, 5.26, 9.84], [3.89, 5.88, 0.18], [3.04, 3.0, 10.13], [2.16, 10.27, 8.95], [9.33, 9.94, 8.35], [8.5, 8.54, 3.51], [7.33, 5.86, 4.57], [7.58, 0.07, 0.06], [7.48, 6.23, 1.37], [3.04, 5.4, 8.18], [6.67, 2.92, 1.2]], "N": [[8.23, 4.27, 1.05], [1.43, 10.08, 4.56], [7.49, 6.16, 9.73], [9.68, 10.01, 2.86], [4.28, 10.46, 5.75], [1.66, 1.05, 6.6], [3.61, 6.76, 6.74], [9.66, 2.71, 3.07], [7.79, 2.15, 6.91], [1.74, 7.01, 8.63], [0.87, 6.65, 6.01], [6.34, 0.8, 8.91], [4.91, 5.16, 8.89], [8.54, 7.44, 5.41], [3.23, 5.84, 2.14], [4.77, 2.07, 0.43], [5.07, 7.43, 10.14], [6.7, 7.56, 7.81], [5.51, 3.78, 6.58], [1.2, 7.93, 2.56], [5.18, 3.77, 2.33], [6.45, 1.58, 4.94], [6.05, 6.45, 2.77], [9.03, 1.34, 9.18], [9.29, 1.22, 5.02], [3.88, 7.86, 3.89], [0.09, 2.56, 0.64], [4.4, 5.23, 4.6], [6.88, 3.41, 9.15], [9.57, 7.51, 8.07], [4.71, 0.95, 2.92], [3.92, 2.4, 8.34], [2.51, 2.94, 1.95], [7.37, 9.77, 6.52], [7.52, 1.08, 1.99], [5.94, 7.41, 5.25], [7.89, 3.99, 4.87], [2.53, 4.05, 6.54], [6.59, 9.26, 3.33], [0.45, 5.08, 1.8], [4.1, 9.99, 9.31], [9.59, 4.21, 9.12]], "O": [[3.89, 2.53, 4.81], [0.02, 7.06, 0.16], [2.48, 4.76, 9.96], [0.51, 9.42, 9.34], [5.79, 9.84, 0.88], [10.45, 3.87, 5.63], [1.55, 0.32, 2.04], [1.09, 2.72, 8.48], [9.02, 7.03, 2.34], [10.15, 9.42, 6.43], [1.75, 4.77, 4.06], [8.22, 8.91, 9.75], [2.15, 1.26, 10.27], [2.28, 9.07, 6.95], [3.48, 8.57, 1.33]], "Si": [[2.0, 4.58, 2.45], [4.24, 2.39, 2.02], [2.29, 2.48, 7.4], [5.63, 7.94, 3.6], [5.86, 6.55, 8.99], [9.32, 3.11, 4.72], [9.91, 7.63, 6.36], [9.73, 3.71, 1.64], [0.06, 6.83, 1.82], [0.42, 7.83, 9.21], [6.84, 3.06, 5.8], [6.12, 0.08, 2.36], [4.07, 3.92, 5.61], [4.81, 5.26, 2.93], [2.92, 7.57, 2.51], [8.1, 4.52, 9.78], [0.85, 9.67, 2.98], [8.07, 7.56, 8.89], [2.15, 7.44, 7.04], [5.35, 3.67, 8.29], [1.47, 1.68, 1.19], [2.65, 10.23, 5.81], [1.22, 4.92, 5.58], [7.14, 8.12, 6.23], [7.55, 1.92, 8.54], [0.27, 0.31, 5.63], [4.32, 6.82, 5.28], [10.16, 2.62, 9.39], [4.77, 1.11, 9.51], [7.68, 0.79, 5.85], [8.96, 1.07, 2.95], [4.83, 1.15, 4.64], [4.58, 8.94, 0.13]]}}, "density": {"method": "The volume that VASP's r²SCAN+rVV10 gave after the learned potential's quench.", "known_error": "It was 4% from the measured density (root mean square) in 45 oxide glasses and dense films.", "g_per_cm3": 2.96}, "thermal_conductivity": {"method": "Calculated by the harmonic theory of Allen and Feldman, in r²SCAN+rVV10 without spin, by our plane-wave PAW DFT code. That relaxed the cell's atoms again at its volume, to 0.003 eV/Å, and found its force constants by perturbation theory, at 500 eV and Γ. They were interpolated to 4×4×4 wavevectors, with the long-ranged forces of the Born charges. A mode's diffusivity sums its couplings to the others by the heat flux, and we gave that sum's delta function a Gaussian's standard deviation of 1.6 meV, which is four spacings of the lower half of the modes. The modes have Bose–Einstein statistics, and the structure is frozen at every temperature. Anharmonicity, the long free paths of sound waves, any electrons' heat and a film's interfaces are left out.", "known_error": "It usually reads low, and it failed its check on films. For about 55 bulk oxide glasses at room temperature, it gave a median 0.8 of the measured value, and 0.65 to 1.1 for eight in ten. About a quarter of those were measured as diffusivities, which we multiplied by our own heat capacities. For 19 oxide and nitride films the median was 0.8 too, but that range was 0.5 to 1.6, and it predicted the changes between one laboratory's films no better than assuming none. In–Zn and In–Ga–Zn oxides read 0.45 to 0.75, and no oxide of Hf or Zr could be checked. Other temperatures are nearly unchecked, and the cold values can be much lower still, as Si₃N₄'s was at 100 K.", "cautions": ["Some of these results are doubtful; see the notes after them."], "at_300_k_w_per_m_k": 1.33, "along_x_y_and_z_at_300_k_w_per_m_k": [1.4, 1.37, 1.22], "by_temperature_w_per_m_k": {"100 K": 0.506, "150 K": 0.807, "200 K": 1.04, "250 K": 1.2, "300 K": 1.33, "400 K": 1.5, "500 K": 1.59, "600 K": 1.66}, "notes_on_the_results": {"cautions": ["In this cell, halving or doubling the Gaussian changes the value at 100 K by 15%."]}}, "dielectric_response": {"method": "Perturbation theory in r²SCAN+rVV10 by our DFT code, on a shifted 2×2×2 mesh, with the ions' part from the harmonic modes at Γ. One soft mode can dominate that part in a cell.", "known_error": "These weren't themselves checked against measurements. In 356 oxide cells both constants were a median 2% above those of a method in VASP, whose static constant erred by about 25% against measured oxides. That one was 1.6 to 1.8 times too high for five of nine films with much La or Zr, and only 0.4 to 0.6 of the four highest measured constants, those of Nb₂O₅, SrTa₂O₆, LaLuO₃ and a bismuth borate.", "electronic_dielectric_constant": 3.69, "static_dielectric_constant": 8.85, "mean_born_charges_e": {"Mg": 2.04, "N": -2.38, "O": -2.05, "Si": 3.22}}, "run_times": ["r²SCAN+rVV10 relaxation, perturbation theory with a field and Allen–Feldman sums in our DFT code (102 atoms): 364 s on 16 vCPUs (AMD EPYC)."]}